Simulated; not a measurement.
{"formula": "C10H6AgNO2", "space_group": "P-1", "property": "electric field gradients and quadrupole couplings", "method": {"name": "r²SCAN+rVV10", "program": "dft", "known_error": "In our tests on 74 crystals, 83 quadrupole couplings of various elements lay typically 10% from the measured ones, and within 25% four times in five, though small ones can be far off."}, "notes": ["The gradients are for atoms at rest. Vzz is the tensor's principal value of largest size. A coupling is the size of eQVzz/h, for the isotope's tabulated quadrupole moment Q (Stone, IAEA, INDC(NDS)-0833, 2021). A site's number counts its element's sites in the structure's order.", "Our tests had no ²H, and no ¹⁴N in a molecule. Where water or a CH₃, NH₃ or NH₄ group turns, a measured coupling is an average, and can be far smaller.", "The remaining notes are on the crystal's structure and ground state.", "r²SCAN+rVV10 puts Cu's and Ag's filled d levels too high, so such a compound's gap is typically 0.6 to 1.1 eV too narrow, and can close."], "caution": "Some of these results are doubtful; see the notes after them.", "structure": {"cell": {"a": 7.982, "b": 8.407, "c": 12.176, "alpha": 88.34, "beta": 100, "gamma": 95.98}, "sites": [["Ag", "2i", 0.1138, 0.068, 0.0966], ["Ag", "2i", 0.2891, 0.8937, 0.9668], ["C", "2i", 0.0476, 0.5616, 0.2022], ["C", "2i", 0.0296, 0.4481, 0.7051], ["C", "2i", 0.066, 0.4181, 0.1503], ["C", "2i", 0.0519, 0.7381, 0.7182], ["C", "2i", 0.0813, 0.5996, 0.6625], ["C", "2i", 0.1091, 0.7175, 0.153], ["C", "2i", 0.0974, 0.8913, 0.6758], ["C", "2i", 0.1583, 0.6195, 0.5663], ["C", "2i", 0.1688, 0.9058, 0.5807], ["C", "2i", 0.1998, 0.7695, 0.5254], ["C", "2i", 0.3263, 0.2399, 0.9132], ["C", "2i", 0.3557, 0.5394, 0.9071], ["C", "2i", 0.342, 0.2786, 0.4018], ["C", "2i", 0.3875, 0.3945, 0.862], ["C", "2i", 0.3682, 0.1414, 0.3458], ["C", "2i", 0.3935, 0.4282, 0.3643], ["C", "2i", 0.4727, 0.4027, 0.7731], ["C", "2i", 0.4502, 0.1544, 0.2549], ["C", "2i", 0.4921, 0.6933, 0.7836], ["C", "2i", 0.4756, 0.4462, 0.2702], ["O", "2i", 0.0949, 0.8439, 0.202], ["O", "2i", 0.1713, 0.7071, 0.0655], ["O", "2i", 0.224, 0.2491, 0.9798], ["O", "2i", 0.3824, 0.1142, 0.8859], ["N", "2i", 0.0193, 0.2747, 0.1875], ["N", "2i", 0.4061, 0.6826, 0.8716], ["H", "2i", 0.0493, 0.3399, 0.6647], ["H", "2i", 0.1215, 0.4225, 0.0752], ["H", "2i", 0.0732, -0.0047, 0.7192], ["H", "2i", 0.1811, 0.5135, 0.5247], ["H", "2i", 0.2022, 0.0236, 0.5476], ["H", "2i", 0.2556, 0.7835, 0.4502], ["H", "2i", 0.2864, 0.5351, 0.9763], ["H", "2i", 0.2779, 0.2659, 0.4737], ["H", "2i", 0.3217, 0.0241, 0.3736], ["H", "2i", 0.3726, 0.535, 0.4059], ["H", "2i", 0.4997, 0.2938, 0.7366], ["H", "2i", 0.476, 0.0495, 0.213]], "relaxed_in": "r²SCAN+rVV10", "starting_structure": "a measured one from the Crystallography Open Database"}, "values": {"sites": {"Ag1": {"Vzz_1e21_V_per_m2": 15.8, "asymmetry": 0.17}, "Ag2": {"Vzz_1e21_V_per_m2": 13.1, "asymmetry": 0.81}, "C1": {"Vzz_1e21_V_per_m2": 2.36, "asymmetry": 0.42}, "C2": {"Vzz_1e21_V_per_m2": 3.87, "asymmetry": 0.17}, "C3": {"Vzz_1e21_V_per_m2": 3.89, "asymmetry": 0.6}, "C4": {"Vzz_1e21_V_per_m2": 2.54, "asymmetry": 0.92}, "C5": {"Vzz_1e21_V_per_m2": 2.61, "asymmetry": 0.07}, "C6": {"Vzz_1e21_V_per_m2": 3.48, "asymmetry": 0.25}, "C7": {"Vzz_1e21_V_per_m2": 2.97, "asymmetry": 0.24}, "C8": {"Vzz_1e21_V_per_m2": 2.79, "asymmetry": 0.33}, "C9": {"Vzz_1e21_V_per_m2": 3.13, "asymmetry": 0.2}, "C10": {"Vzz_1e21_V_per_m2": 2.83, "asymmetry": 0.2}, "C11": {"Vzz_1e21_V_per_m2": 3.45, "asymmetry": 0.26}, "C12": {"Vzz_1e21_V_per_m2": 3.77, "asymmetry": 0.55}, "C13": {"Vzz_1e21_V_per_m2": 2.71, "asymmetry": 0.27}, "C14": {"Vzz_1e21_V_per_m2": 2.41, "asymmetry": 0.45}, "C15": {"Vzz_1e21_V_per_m2": 3.13, "asymmetry": 0.16}, "C16": {"Vzz_1e21_V_per_m2": 2.74, "asymmetry": 0.33}, "C17": {"Vzz_1e21_V_per_m2": 3.77, "asymmetry": 0.19}, "C18": {"Vzz_1e21_V_per_m2": 3.11, "asymmetry": 0.22}, "C19": {"Vzz_1e21_V_per_m2": 2.52, "asymmetry": 0.89}, "C20": {"Vzz_1e21_V_per_m2": 2.73, "asymmetry": 0.07}, "O1": {"Vzz_1e21_V_per_m2": -10.7, "asymmetry": 0.79, "isotope": "17O", "quadrupole_coupling_size_MHz": 6.63, "highest_NQR_line_MHz": 1.82}, "O2": {"Vzz_1e21_V_per_m2": -11.2, "asymmetry": 0.87, "isotope": "17O", "quadrupole_coupling_size_MHz": 6.92, "highest_NQR_line_MHz": 1.87}, "O3": {"Vzz_1e21_V_per_m2": -11.7, "asymmetry": 0.73, "isotope": "17O", "quadrupole_coupling_size_MHz": 7.23, "highest_NQR_line_MHz": 2.0}, "O4": {"Vzz_1e21_V_per_m2": -10.2, "asymmetry": 0.9, "isotope": "17O", "quadrupole_coupling_size_MHz": 6.33, "highest_NQR_line_MHz": 1.7}, "N1": {"Vzz_1e21_V_per_m2": -7.25, "asymmetry": 0.16, "Vzz_axis": "at 55° to its shortest bond (to C)", "isotope": "14N", "quadrupole_coupling_size_MHz": 3.58, "highest_NQR_line_MHz": 2.83}, "N2": {"Vzz_1e21_V_per_m2": -7.92, "asymmetry": 0.21, "Vzz_axis": "at 55° to its shortest bond (to C)", "isotope": "14N", "quadrupole_coupling_size_MHz": 3.92, "highest_NQR_line_MHz": 3.14}, "H1": {"Vzz_1e21_V_per_m2": 2.84, "asymmetry": 0.03, "isotope": "2H", "quadrupole_coupling_size_MHz": 0.196, "highest_NQR_line_MHz": 0.148}, "H2": {"Vzz_1e21_V_per_m2": 2.76, "asymmetry": 0.05, "isotope": "2H", "quadrupole_coupling_size_MHz": 0.19, "highest_NQR_line_MHz": 0.145}, "H3": {"Vzz_1e21_V_per_m2": 2.74, "asymmetry": 0.08, "isotope": "2H", "quadrupole_coupling_size_MHz": 0.189, "highest_NQR_line_MHz": 0.146}, "H4": {"Vzz_1e21_V_per_m2": 2.9, "asymmetry": 0.07, "isotope": "2H", "quadrupole_coupling_size_MHz": 0.2, "highest_NQR_line_MHz": 0.154}, "H5": {"Vzz_1e21_V_per_m2": 2.93, "asymmetry": 0.06, "isotope": "2H", "quadrupole_coupling_size_MHz": 0.203, "highest_NQR_line_MHz": 0.155}, "H6": {"Vzz_1e21_V_per_m2": 2.89, "asymmetry": 0.08, "isotope": "2H", "quadrupole_coupling_size_MHz": 0.199, "highest_NQR_line_MHz": 0.154}, "H7": {"Vzz_1e21_V_per_m2": 2.73, "asymmetry": 0.04, "isotope": "2H", "quadrupole_coupling_size_MHz": 0.189, "highest_NQR_line_MHz": 0.143}, "H8": {"Vzz_1e21_V_per_m2": 2.9, "asymmetry": 0.07, "isotope": "2H", "quadrupole_coupling_size_MHz": 0.2, "highest_NQR_line_MHz": 0.154}, "H9": {"Vzz_1e21_V_per_m2": 2.91, "asymmetry": 0.06, "isotope": "2H", "quadrupole_coupling_size_MHz": 0.201, "highest_NQR_line_MHz": 0.154}, "H10": {"Vzz_1e21_V_per_m2": 2.88, "asymmetry": 0.08, "isotope": "2H", "quadrupole_coupling_size_MHz": 0.199, "highest_NQR_line_MHz": 0.153}, "H11": {"Vzz_1e21_V_per_m2": 2.83, "asymmetry": 0.03, "isotope": "2H", "quadrupole_coupling_size_MHz": 0.196, "highest_NQR_line_MHz": 0.148}, "H12": {"Vzz_1e21_V_per_m2": 2.73, "asymmetry": 0.06, "isotope": "2H", "quadrupole_coupling_size_MHz": 0.189, "highest_NQR_line_MHz": 0.145}}}, "ground_state": {"method": "r²SCAN+rVV10", "program": "dft", "energy_above_hull_meV_per_atom": 229, "magnetic_order": "none"}, "notes_on_the_results": {"notes": ["By Löwdin's projections, N1's p orbital along the axis of Vzz holds 1.58 electrons, and the two across it 1.18 each on average; N2's p orbital along the axis of Vzz holds 1.59 electrons, and the two across it 1.17 each on average. These counts move charge from anions to cations, so they compare only between sites with like neighbours, and to about 0.03 electron. In our tests such counts followed large changes of a gradient, but not always those of about 10%.", "Where the asymmetry is near 1, Vzz's sign and axis say little.", "The remaining notes are on the crystal's structure and ground state.", "The crystal's relaxation moved far from the starting structure.", "Its volume ends 6% smaller than in the measured structure from which it began. The calculation leaves out thermal and zero-point expansion."]}, "run_times": {"this_property": ["r²SCAN+rVV10 single point with electric field gradients (80 atoms, 60 k-points): 41 s on 16 vCPUs (AMD EPYC).", "r²SCAN+rVV10 single point (80 atoms, 60 k-points): 78 s on 16 vCPUs (AMD EPYC).", "Together these used 32 vCPU-minutes."]}}